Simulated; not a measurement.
{"formula": "BiMgO3", "space_group": "R3", "property": "surface energy and band edges", "of": {"face": "(0 0 0 1)", "terminations": ["Bi, with 3 O at 0.62 Å beneath it as cut", "Bi, with 3 O at 0.96 Å beneath it as cut"]}, "method": {"name": "r²SCAN on a slab, with HSE06 for the band edges that are marked so", "program": "dft", "known_error": "We haven't tested such a face's values against measurement."}, "notes": ["The surface stress is rough: in our test on one face of a metal, it went from 0.8 to 1.9 N/m with the mesh and the thickness.", "The cut breaks 22.6 Bi–O (2.14 to 2.47 Å) bonds per nm², for the two new faces together.", "The slab's two sides differ, so its energy and stress are their means, and any pair of numbers is in the order of the terminations.", "The slab is bare and stoichiometric. A learned potential (PET-OMat) chose its cut and starting positions, from which r²SCAN relaxed it, with its middle held. A reconstruction may have been missed.", "The remaining notes are on the crystal's structure and ground state.", "The gap in r²SCAN is typically 20 to 30% too narrow, by our tests."], "caution": "Some of these results are doubtful; see the notes after them.", "values": {"mean_surface_energy_J_per_m2": 0.54, "ionisation_energy_eV": null, "electron_affinity_eV": null, "mean_tensile_surface_stress_averaged_over_directions_N_per_m": 3.0, "outer_atoms_move_out_from_slab_middle_A": [{"Bi": 0.12}, {"Bi": -0.12}]}, "structure": {"cell": {"a": 5.542, "c": 14.216}, "sites": [["Bi", "3a", 0, 0, 0], ["Bi", "3a", 0, 0, 0.2738], ["Mg", "3a", 0, 0, 0.4829], ["Mg", "3a", 0, 0, 0.7745], ["O", "9b", 0.017, 0.313, 0.8731], ["O", "9b", 0.0289, 0.6151, 0.0435]], "relaxed_in": "r²SCAN", "starting_structure": "a calculated one from the Alexandria database", "slab": {"atoms": 50, "thickness_A": 23.7, "surface_cell": {"a": 5.54, "b": 5.54, "gamma": 120.0}}}, "ground_state": {"method": "r²SCAN", "program": "dft", "energy_above_hull_meV_per_atom": 76, "magnetic_order": "none"}, "notes_on_the_results": {"notes": ["Once relaxed, the slab seems to have an electric field inside, which tilts its levels from one face to the other. So its levels are unreliable, and aren't given as values.", "The slab has no gap, because its faces have states of their own or charge passes between them. Moments or a larger reconstruction could open a gap and lower the energy.", "The values leave out spin–orbit coupling, which takes the crystal's gap from 1.25 to 1.25 eV, and can move both band edges."]}, "run_times": {"this_property": ["The learned potential PET-OMat, first guess at the structure, which DFT may not use (10 atoms): 11 s on 4 vCPUs (Intel Xeon).", "The learned potential PET-OMat, screening and relaxations of candidate slabs, 3 runs (at most 128 atoms): from 87 s (1 face) to 8.6 min (14 faces) on 16 vCPUs, summing to 12 min.", "r²SCAN single point, 19 runs: from 12 s (20 atoms, 72 k-points) to 5.9 min (100 atoms, 60 k-points, cell with vacuum) on 16 vCPUs (AMD EPYC), summing to 28 min.", "r²SCAN single point, 7 runs: from 13 s (10 atoms, 96 k-points) to 89 s (30 atoms, 100 k-points, cell with vacuum) on 4 vCPUs, summing to 4.1 min.", "r²SCAN relaxation in a fixed cell (30 atoms, 9 k-points, cell with vacuum, 6 steps): 16 s on 4 vCPUs (AMD EPYC 9R45).", "r²SCAN relaxation in a fixed cell, 8 runs (cell with vacuum): from 19 s (30 atoms, 49 k-points, 5 steps) to 4.8 min (100 atoms, 28 k-points, 8 steps) on 16 vCPUs (AMD EPYC), summing to 12 min.", "HSE06 single point with band energies (10 atoms, 5×5×5 k-mesh, bands at 2 k-points): 33 s on 16 vCPUs (AMD EPYC).", "r²SCAN single point with band energies, 2 runs (10 atoms, bands at 1 k-point): 7 s (4×4×4 k-mesh) and 8 s (5×5×5 k-mesh) on 4 vCPUs (AMD EPYC).", "r²SCAN single point with band energies (50 atoms, 100 k-points, bands at 38 k-points, cell with vacuum): 2.5 min on 16 vCPUs (AMD EPYC).", "HSE06 single point, 3 runs (cell with vacuum): from 60 s (30 atoms, 16 k-points) to 4.0 min (60 atoms, 12 k-points) on 16 vCPUs (AMD EPYC), summing to 6.4 min.", "Together these used 17 vCPU-hours.", "These runs were for 4 cuts of its faces together."]}}